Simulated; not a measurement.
{"formula": "TaV6Mo2", "space_group": "C2/m", "property": "Bader charges", "method": {"name": "r²SCAN, with Bader's analysis of the density", "program": "our DFT code", "known_error": "In our tests on over 100 crystals, our DFT code's and VASP's mean charges of an element differed by 0.01 e in the median, and by about 0.3 e at most, in perchlorates, where our DFT code's match a calculation with all the electrons."}, "notes": ["Sites are numbered by element in the order of the structure's list, and are given only where an element's atoms differ by 0.05 e or more.", "A Bader charge is not an oxidation state: in a salt it's usually smaller, and in an alloy it also counts how the atoms share the space.", "Our own script averages the atoms' charges, and gives any maximum of the density on a bond between two like atoms of a non-metal or metalloid to those atoms.", "Electrons between the atoms, as in an electride, count as an atom's unless the density has a maximum there.", "The values leave out spin–orbit coupling."], "caution": "The crystal's structure or ground state is in some doubt; see the notes after the results.", "values": {"mean_charges_e": {"Ta": 0.02, "V": 0.3, "Mo": -0.92}, "charges_of_unlike_sites_e": {"V1": 0.27, "V2": 0.38, "V3": 0.27}, "mean_basin_volumes_Å3": {"Ta": 17.2, "V": 12.5, "Mo": 18.5}}, "structure": {"cell": {"a": 9.67, "b": 3.067, "c": 9.181, "beta": 108.41}, "sites": [["Ta", "2a", 0, 0, 0], ["V", "4i", 0.0085, 0, 0.3393], ["V", "4i", 0.3296, 0, 0.1198], ["V", "4i", 0.3373, 0, 0.4429], ["Mo", "4i", 0.3256, 0, 0.7682]], "relaxed_in": "r²SCAN", "starting_structure": "a calculated one from the Alexandria database"}, "ground_state": {"method": "r²SCAN", "program": "our DFT code", "energy_above_hull_meV_per_atom": 57, "magnetic_order": "ferromagnetic", "kind_of_order_is_decided_in_this_method": false}, "notes_on_the_results": {"notes": ["The remaining notes are on the crystal's structure and ground state.", "The magnetic order is undecided, since the lowest states are too close to rank with confidence. DFT often gives a metal weak moments that the real one lacks, so this one's may not be real."]}, "run_times": {"this_property": ["Our DFT code, r²SCAN single point with Bader charges (9 atoms, 800 k-points, spin-polarised): 71 s on 16 vCPUs (AMD EPYC)."]}}